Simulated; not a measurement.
{"formula": "Rb2AcNp2O7", "space_group": "P2_1", "property": "magnetic ground state among collinear orders", "method": {"name": "r²SCAN+U (U = 1 eV on Np)", "program": "dft", "known_error": "Our tests don't give its error for the magnetic order of a compound of Np or Pu, and it can choose the wrong order, or give one to a crystal that really has none."}, "notes": ["The moments are spins alone, and a site's is that within a sphere whose radius is about 0.4 of its atom's shortest bond.", "A label such as Np2 counts that element's sites, in the structure's order.", "The values with spin–orbit coupling rest on a further run, with no atom moved and the spins started along c. All the others leave it out. A small change in an actinide's spin doesn't show that the coupling matters little.", "The moments on neptunium are the spins alone, without the orbital moment, which opposes the spin and is usually as large or larger. The real moments on neptunium, and their order, may be quite different, or they may vanish.", "With spin–orbit coupling a gap in r²SCAN+U is usually too narrow, so it needn't be nearer the real one than the gap without.", "With a U, an order of the f orbitals can distort a crystal far more than it really does."], "caution": "Some of these results are doubtful; see the notes after them.", "structure": {"cell": {"a": 6.138, "b": 6.159, "c": 12.004, "beta": 104.66}, "sites": [["Rb", "2a", 0.0462, 0, 0.1072], ["Rb", "2a", 0.4447, 0.0002, 0.8909], ["Ac", "2a", 0.2605, 0.0373, 0.5001], ["Np", "2a", 0.1479, 0.5013, 0.3142], ["Np", "2a", 0.3471, 0.5028, 0.6964], ["O", "2a", 0.031, 0.689, 0.6861], ["O", "2a", 0.096, 0.5124, 0.1469], ["O", "2a", 0.1534, 0.1887, 0.6852], ["O", "2a", 0.1693, 0.4797, 0.4918], ["O", "2a", 0.4001, 0.7765, 0.3643], ["O", "2a", 0.4567, 0.2823, 0.3637], ["O", "2a", 0.4719, 0.5099, 0.8704]], "relaxed_in": "r²SCAN+U (U = 1 eV on Np)", "starting_structure": "a calculated one from the Alexandria database"}, "values": {"magnetic_order": "antiferromagnetic", "kind_of_order_is_decided_in_this_method": false, "net_moment_μB_per_formula_unit": 0.0, "site_moments_μB": {"Np2": [2.42, -2.42], "Np1": [1.73, -1.73], "O4": [0.06, -0.06], "O7": [0.04, -0.04], "O2": [0.11, -0.11]}, "with_spin_orbit": {"sizes_of_spin_moments_μB": {"Np": {"from": 1.63, "to": 2.28}}}, "without_it_on_the_same_k_points": {"sizes_of_spin_moments_μB": {"Np": {"from": 1.73, "to": 2.42}}}}, "ground_state": {"method": "r²SCAN+U", "program": "dft", "energy_above_hull_meV_per_atom": 11}, "notes_on_the_results": {"notes": ["By their coarse meshes of k-points, the list's energies can be several meV off.", "The runs in the list of orders had another structure, spin state or filling of the orbitals than the ground state, so their energies don't measure the coupling of its spins.", "The crystal's relaxation began in space group I4/mmm with 12 atoms in the primitive cell, and didn't keep that symmetry.", "The magnetic order is undecided, since the lowest states are too close to rank with confidence. One of them has a net moment of 5.0 μB per formula unit, and the values are for another. Spins are parallel out to 4.39 Å, and opposed in all of the Np1–Np2 pairs at 4.44 Å and in all of the Np1–Np1 pairs at 6.06 Å. The spins form alternating (001) layers, 4.4 to 7.2 Å apart. The pairs that O bridges at over 140° are Np–O–Np at 4.30 Å (151 to 153°) and 4.39 Å (145 to 146°), all parallel; and Np–O–Np at 4.44 Å (157°), all opposed.", "This is the lowest state found from 21 collinear starts. The list's distances and energies, per Np, are from rougher runs with fewer k-points, on one structure from earlier in the search, far from the final one. With the two compared states relaxed and with the full k-points, this state lies 0.3 meV per Np below parallel spins. The order that is lowest in the list ends 3.1 meV per Np above this one. The gap depends on the order: in r²SCAN+U and on the same k-points, another state, with a net moment of 5.0 μB per formula unit, has a gap that is 0.09 eV narrower. The list leaves out further states, from +50 up. In the list, the states at +33 and +70 are metals.", "This order ends lower than in the list, after a relaxation that shifts atoms by up to 0.49 Å.", "Parallel spins gain 288 meV per Np by a distortion that changes the crystal's symmetry, to which an opposed order led, and the comparison allows for that. Much of that gain may come from another filling of the f orbitals, and not from the atoms' moves.", "The electrons with a U may settle in several states, and this is the lowest that a search found in this cell. The orbitals with a U have less symmetry than the starting structure, and the atoms were free to follow."]}}